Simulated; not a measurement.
{"material": "TiAl₂ on Ga₂AsP(001)", "family": "metallic compounds on III–V and II–VI semiconductors", "design": {"semiconductor": "Ga2AsP", "face": "(001)", "contact": "TiAl2"}, "name": "TiAl₂ on Ga₂AsP(001)", "semiconductor": "Ga2AsP", "semiconductor_face": "(001)", "contact": "TiAl2", "contact_structure": "relaxed from COD 1528043", "contact_space_group": "Cmmm", "spin": "none, so any magnetic order is left out", "terminating_element": null, "segregated_element": null, "method": "Periodic cells of alternating semiconductor and contact, each with two interfaces and its own orientation of the contact, which takes the strain. The learned potential PET-MAD chose each cell's endings and arrangement. Our DFT code then relaxed all but the semiconductor's middle in r²SCAN (PAW, 480 eV). A barrier joins r²SCAN's Fermi level to the bulk's HSE06 band edges through the electrostatic potential in that middle, with spin–orbit coupling in the valence edge. It and the interface energy are means of the cell's two interfaces. The interface energy is against the bulk semiconductor and the strained contact, whose strain energy is the learned potential's, at the chemical potentials given, which are in the middle of any range that is left free, and against the pure element for any added atoms. That with no reservoir has each cell at the potentials that favour it least, of those that the two crystals allow with the difference between the two mixed elements held as given. A relaxation has settled once its forces are under 0.12 eV/Å and the next step promises under 0.03 eV, or once they are under 0.35 eV/Å and two steps have gained under 0.03 eV.", "check_against_measurements": {"summary": "This method failed its comparison with measurements on such contacts. Against 47 published barriers of cleanly laid contacts on III–V crystals, nearly all pure metals and two on an antimony-covered face, it was 0.30 eV off (root mean square), and 0.19 eV too low on average. The difference between two contacts on one crystal was 0.22 eV off, which is worse than the 0.17 eV of predicting none, though the difference between two semiconductors under one metal did beat that. These compounds, the ordered alloys and interface energies are unchecked. So these values are this method's, and aren't known to be a real contact's.", "properties": {}}, "notes": ["arsenic's chemical potential is against its layers as r²SCAN relaxed them, which lie much further apart than in grey arsenic", "every interface is clean and at 0 K; the search lets the outer 3 to 4 Å of each crystal mix, which for a reactive metal can take up most or all of the contact, as that may be only 11 Å thick", "the search is short and can miss the lowest arrangement, and the barriers have no image lowering or band bending", "the k-mesh is shifted to leave out the zone's centre, so states at a band's very edge aren't sampled; a negative barrier means that the Fermi level lies in the band, and its size is rough", "VASP supplied the band edges' small steps from the k-mesh to the true extrema, and the spin–orbit shift", "the two mixed elements' chemical potentials differ as the energies of formation of GaAs and GaP do, or as nearly as the contact allows", "Ga₂AsP is an ordered crystal, which stands for the alloy with equal parts"], "caution": "Some of these results are doubtful; see the notes after them.", "electron_barrier_eV": 0.76, "hole_barrier_eV": 1.04, "hse06_band_gap_eV": 1.81, "interface_energy_J_per_m2": 0.79, "interface_energy_with_no_reservoir_J_per_m2": 1.44, "values_are": "means over the cells", "cells_without_a_result": 0, "barrier_standard_error_eV": 0.1, "barrier_standard_error_is": "from the difference between a cell's two interfaces", "chemical_potentials_against_the_elements_eV": {"Ga": -0.44, "As": -0.44, "P": -0.59, "Ti": -0.71, "Al": -0.36}, "cells": [{"contact_face": "(010)", "contact_strains_percent": [0.4, -1.5], "area_angstrom2": 61.8, "formula": "Al36As20Ga36P20Ti21", "electron_barrier_eV": 0.76, "hole_barrier_eV": 1.05, "interface_energy_J_per_m2": 0.71, "rough_electron_barriers_at_the_semiconductors_upper_and_lower_faces_from_the_field_in_its_middle_eV": [0.58, 0.95], "k_mesh": [4, 4, 1], "largest_force_eV_per_angstrom": 0.066, "relaxation_settled": true, "thickest_mixed_layer_angstrom": 0.1, "contact_atoms": 57, "contact_atoms_over_3.6_angstrom_from_the_semiconductors": 40, "structure_from_the_learned_potential": {"lattice_angstrom": [[7.861, 0.0, 0.0], [0.0, 7.861, 0.0], [-0.003, -3.936, 40.98]], "species": ["Ti", "Ti", "Ti", "Ti", "Al", "Al", "Al", "Al", "Al", "Al", "Al", "Al", "Ti", "Ti", "Ti", "Ti", "P", "P", "P", "P", "Ga", "Ga", "Ga", "Ga", "As", "As", "As", "As", "Ga", "Ga", "Ga", "Ga", "P", "P", "P", "P", "Ga", "Ga", "Ga", "Ga", "As", "As", "As", "As", "Ga", "Ga", "Ga", "Ga", "P", "P", "P", "P", "Ga", "Ga", "Ga", "Ga", "As", "As", "As", "As", "Ga", "Ga", "Ga", "Ga", "P", "P", "P", "P", "Ga", "Ga", "Ga", "Ga", "As", "As", "As", "As", "Ga", "Ga", "Ga", "Ga", "P", "P", "P", "P", "Ga", "Ga", "Ga", "Ga", "Ti", "As", "As", "As", "As", "Al", "Al", "Al", "Al", "Ti", "Ti", "Ti", "Ti", "Al", "Al", "Al", "Al", "Al", "Al", "Al", "Al", "Ti", "Ti", "Ti", "Ti", "Al", "Al", "Al", "Al", "Al", "Al", "Al", "Al", "Ti", "Ti", "Ti", "Ti", "Al", "Al", "Al", "Al", "Al", "Al", "Al", "Al"], "cartesian_positions_angstrom": [[3.931, 5.903, -16.41], [0.001, 5.903, -16.41], [0.001, 1.972, -16.41], [3.931, 1.972, -16.41], [1.964, 7.87, -16.33], [5.894, 3.939, -16.33], [1.964, 3.939, -16.33], [5.894, 7.87, -16.33], [3.929, 7.869, -14.462], [-0.001, 3.938, -14.461], [-0.001, 7.869, -14.462], [3.929, 3.938, -14.461], [5.896, 5.903, -14.235], [1.966, 1.973, -14.235], [1.965, 5.903, -14.235], [5.896, 1.973, -14.235], [5.895, 7.869, -12.659], [5.895, 3.938, -12.658], [1.965, 3.938, -12.659], [1.965, 7.869, -12.659], [-0.001, 3.925, -11.18], [3.929, 3.925, -11.18], [-0.001, 7.856, -11.18], [3.929, 7.856, -11.18], [0.0, 1.96, -9.748], [3.93, 1.96, -9.748], [3.93, 5.89, -9.748], [0.0, 5.89, -9.748], [1.965, 1.964, -8.304], [1.965, 5.895, -8.304], [5.896, 1.964, -8.304], [5.896, 5.895, -8.304], [5.895, -0.002, -6.961], [5.895, 3.929, -6.961], [1.965, 7.86, -6.961], [1.965, 3.929, -6.961], [0.0, 0.0, -5.61], [7.861, 3.931, -5.61], [3.93, 7.862, -5.61], [3.93, 3.931, -5.61], [0.0, 1.965, -4.171], [0.0, 5.896, -4.171], [3.93, 1.965, -4.171], [3.93, 5.896, -4.171], [5.896, 1.965, -2.731], [5.896, 5.896, -2.731], [1.965, 1.965, -2.731], [1.965, 5.896, -2.731], [5.896, 0.0, -1.39], [5.896, 3.931, -1.39], [1.965, 7.862, -1.39], [1.965, 3.931, -1.39], [0.0, 0.0, -0.048], [7.861, 3.931, -0.048], [3.93, 7.862, -0.048], [3.93, 3.931, -0.048], [0.0, 1.965, 1.39], [0.0, 5.896, 1.39], [3.93, 1.965, 1.39], [3.93, 5.896, 1.39], [5.896, 1.965, 2.83], [5.896, 5.896, 2.83], [1.965, 1.965, 2.83], [1.965, 5.896, 2.83], [5.896, 0.0, 4.172], [5.896, 3.931, 4.172], [1.965, 7.862, 4.172], [1.965, 3.931, 4.172], [0.0, 0.0, 5.513], [7.861, 3.931, 5.513], [3.93, 7.862, 5.513], [3.93, 3.931, 5.513], [-0.014, 1.967, 6.964], [-0.014, 5.894, 6.963], [3.945, 1.966, 6.964], [3.943, 5.894, 6.963], [1.966, 2.031, 8.36], [1.965, 5.834, 8.361], [5.895, 5.887, 8.422], [5.896, 1.975, 8.425], [1.964, 7.862, 9.645], [5.897, 3.931, 9.768], [5.893, 7.859, 9.787], [1.966, 3.931, 9.781], [0.155, 7.862, 11.049], [3.775, 7.858, 11.048], [7.847, 3.934, 11.103], [3.948, 3.931, 11.104], [5.894, 0.0, 12.512], [0.007, 1.983, 12.675], [3.92, 5.878, 12.676], [0.008, 5.881, 12.676], [3.916, 1.981, 12.676], [7.839, 3.933, 14.524], [3.938, 3.933, 14.525], [3.894, 0.002, 14.586], [0.025, 0.002, 14.587], [5.889, 1.915, 14.6], [5.891, 5.946, 14.601], [1.96, 1.981, 14.606], [1.959, 5.882, 14.609], [5.889, 3.932, 16.519], [1.959, 3.932, 16.546], [7.85, 1.967, 16.561], [7.851, 5.9, 16.562], [3.926, 1.966, 16.562], [3.926, 5.9, 16.562], [1.959, 0.003, 16.572], [5.89, 0.002, 16.603], [1.96, 5.891, 18.457], [1.96, 1.974, 18.457], [5.89, 5.883, 18.474], [5.89, 1.982, 18.475], [7.857, 3.933, 18.649], [7.854, 0.002, 18.651], [3.922, 3.933, 18.648], [3.925, 0.002, 18.651], [1.96, 3.934, 20.533], [1.96, 0.003, 20.531], [5.89, 3.934, 20.537], [5.89, 0.003, 20.534], [7.856, 5.9, 20.726], [7.856, 1.968, 20.726], [3.927, 5.899, 20.726], [3.927, 1.968, 20.726], [7.856, 3.934, 22.622], [7.856, 0.003, 22.622], [3.926, 3.934, 22.622], [3.926, 0.003, 22.622], [5.891, 5.9, 22.628], [5.891, 1.969, 22.628], [1.961, 5.9, 22.626], [1.961, 1.969, 22.626]]}, "structure_relaxed_in_r2scan": {"lattice_angstrom": [[7.861, 0.0, 0.0], [0.0, 7.861, 0.0], [-0.003, -3.937, 41.033]], "species": ["Ti", "Ti", "Ti", "Ti", "Al", "Al", "Al", "Al", "Al", "Al", "Al", "Al", "Ti", "Ti", "Ti", "Ti", "P", "P", "P", "P", "Ga", "Ga", "Ga", "Ga", "As", "As", "As", "As", "Ga", "Ga", "Ga", "Ga", "P", "P", "P", "P", "Ga", "Ga", "Ga", "Ga", "As", "As", "As", "As", "Ga", "Ga", "Ga", "Ga", "P", "P", "P", "P", "Ga", "Ga", "Ga", "Ga", "As", "As", "As", "As", "Ga", "Ga", "Ga", "Ga", "P", "P", "P", "P", "Ga", "Ga", "Ga", "Ga", "As", "As", "As", "As", "Ga", "Ga", "Ga", "Ga", "P", "P", "P", "P", "Ga", "Ga", "Ga", "Ga", "Ti", "As", "As", "As", "As", "Al", "Al", "Al", "Al", "Ti", "Ti", "Ti", "Ti", "Al", "Al", "Al", "Al", "Al", "Al", "Al", "Al", "Ti", "Ti", "Ti", "Ti", "Al", "Al", "Al", "Al", "Al", "Al", "Al", "Al", "Ti", "Ti", "Ti", "Ti", "Al", "Al", "Al", "Al", "Al", "Al", "Al", "Al"], "cartesian_positions_angstrom": [[3.928, 5.902, -16.464], [-0.0, 5.902, -16.464], [-0.0, 1.975, -16.464], [3.928, 1.975, -16.464], [1.964, 7.869, -16.353], [5.894, 3.938, -16.353], [1.964, 3.938, -16.353], [5.894, 7.869, -16.353], [3.929, 7.869, -14.491], [-0.002, 3.938, -14.492], [-0.002, 7.869, -14.491], [3.93, 3.938, -14.492], [5.894, 5.901, -14.23], [1.964, 1.973, -14.227], [1.964, 5.902, -14.227], [5.894, 1.974, -14.23], [5.896, 7.868, -12.653], [5.896, 3.937, -12.65], [1.965, 3.937, -12.654], [1.965, 7.868, -12.654], [-0.002, 3.929, -11.185], [3.932, 3.929, -11.185], [-0.001, 7.86, -11.185], [3.931, 7.86, -11.185], [0.0, 1.964, -9.736], [3.93, 1.964, -9.736], [3.93, 5.895, -9.736], [0.0, 5.895, -9.736], [1.965, 1.964, -8.298], [1.965, 5.896, -8.298], [5.896, 1.965, -8.299], [5.896, 5.896, -8.299], [5.896, -0.0, -6.95], [5.896, 3.931, -6.95], [1.965, 7.861, -6.949], [1.965, 3.93, -6.95], [0.0, 0.0, -5.61], [7.861, 3.931, -5.61], [3.93, 7.862, -5.61], [3.93, 3.931, -5.61], [0.0, 1.965, -4.171], [0.0, 5.896, -4.171], [3.93, 1.965, -4.171], [3.93, 5.896, -4.171], [5.896, 1.965, -2.731], [5.896, 5.896, -2.731], [1.965, 1.965, -2.731], [1.965, 5.896, -2.731], [5.896, 0.0, -1.39], [5.896, 3.931, -1.39], [1.965, 7.862, -1.39], [1.965, 3.931, -1.39], [0.0, 0.0, -0.048], [7.861, 3.931, -0.048], [3.93, 7.862, -0.048], [3.93, 3.931, -0.048], [0.0, 1.965, 1.39], [0.0, 5.896, 1.39], [3.93, 1.965, 1.39], [3.93, 5.896, 1.39], [5.896, 1.965, 2.83], [5.896, 5.896, 2.83], [1.965, 1.965, 2.83], [1.965, 5.896, 2.83], [5.896, 0.0, 4.172], [5.896, 3.931, 4.172], [1.965, 7.862, 4.172], [1.965, 3.931, 4.172], [0.0, 0.0, 5.513], [7.861, 3.931, 5.513], [3.93, 7.862, 5.513], [3.93, 3.931, 5.513], [-0.016, 1.965, 6.953], [-0.016, 5.896, 6.953], [3.945, 1.965, 6.953], [3.945, 5.896, 6.953], [1.964, 2.029, 8.355], [1.964, 5.834, 8.355], [5.895, 5.888, 8.424], [5.894, 1.973, 8.424], [1.963, 7.862, 9.643], [5.894, 3.93, 9.758], [5.894, 7.862, 9.775], [1.964, 3.931, 9.765], [0.128, 7.862, 11.037], [3.8, 7.861, 11.035], [7.852, 3.931, 11.113], [3.936, 3.931, 11.113], [5.893, 0.001, 12.566], [-0.0, 1.982, 12.711], [3.924, 5.88, 12.711], [0.0, 5.88, 12.711], [3.923, 1.982, 12.711], [7.85, 3.932, 14.575], [3.933, 3.932, 14.575], [3.894, 0.001, 14.615], [0.028, 0.001, 14.616], [5.891, 1.941, 14.627], [5.892, 5.922, 14.627], [1.961, 1.977, 14.638], [1.961, 5.886, 14.637], [5.891, 3.932, 16.524], [1.96, 3.932, 16.549], [7.854, 1.966, 16.579], [7.854, 5.898, 16.579], [3.928, 1.966, 16.579], [3.928, 5.898, 16.579], [1.961, 0.001, 16.559], [5.891, 0.001, 16.605], [1.96, 5.897, 18.438], [1.96, 1.967, 18.438], [5.891, 5.881, 18.461], [5.891, 1.983, 18.461], [7.857, 3.932, 18.653], [7.854, 0.001, 18.657], [3.925, 3.932, 18.653], [3.927, 0.001, 18.657], [1.96, 3.932, 20.541], [1.96, 0.001, 20.537], [5.891, 3.932, 20.537], [5.891, 0.001, 20.547], [7.859, 5.897, 20.738], [7.859, 1.967, 20.738], [3.923, 5.897, 20.738], [3.923, 1.967, 20.738], [7.854, 3.932, 22.637], [7.856, 0.002, 22.635], [3.927, 3.932, 22.637], [3.925, 0.002, 22.635], [5.891, 5.899, 22.631], [5.891, 1.966, 22.631], [1.96, 5.898, 22.629], [1.96, 1.966, 22.629]]}}, {"contact_face": "(001)", "contact_strains_percent": [0.4, -2.3], "area_angstrom2": 92.7, "formula": "Al52As30Ga54P30Ti32", "electron_barrier_eV": 0.75, "hole_barrier_eV": 1.06, "interface_energy_J_per_m2": 0.7, "rough_electron_barriers_at_the_semiconductors_upper_and_lower_faces_from_the_field_in_its_middle_eV": [0.64, 0.85], "k_mesh": [4, 2, 1], "largest_force_eV_per_angstrom": 0.052, "relaxation_settled": true, "thickest_mixed_layer_angstrom": 0.0, "contact_atoms": 84, "contact_atoms_over_3.6_angstrom_from_the_semiconductors": 60, "structure_from_the_learned_potential": {"lattice_angstrom": [[7.861, 0.0, 0.0], [0.0, 11.792, 0.0], [1.968, -5.897, 40.689]], "species": ["Al", "Al", "Al", "Al", "Al", "Al", "Al", "Al", "Al", "Al", "Al", "Al", "Ti", "Ti", "Ti", "Ti", "Ti", "Ti", "Ti", "Ti", "Al", "Al", "Al", "Al", "P", "P", "P", "P", "P", "P", "Ga", "Ga", "Ga", "Ga", "Ga", "Ga", "As", "As", "As", "As", "As", "As", "Ga", "Ga", "Ga", "Ga", "Ga", "Ga", "P", "P", "P", "P", "P", "P", "Ga", "Ga", "Ga", "Ga", "Ga", "Ga", "As", "As", "As", "As", "As", "As", "Ga", "Ga", "Ga", "Ga", "Ga", "Ga", "P", "P", "P", "P", "P", "P", "Ga", "Ga", "Ga", "Ga", "Ga", "Ga", "As", "As", "As", "As", "As", "As", "Ga", "Ga", "Ga", "Ga", "Ga", "Ga", "P", "P", "P", "P", "P", "P", "Ga", "Ga", "Ga", "Ga", "Ga", "Ga", "As", "As", "As", "As", "As", "As", "Ga", "Ga", "Ga", "Ga", "Ga", "Ga", "P", "P", "P", "P", "P", "P", "Ga", "Ga", "Ga", "Ga", "Ga", "Ga", "As", "As", "As", "As", "As", "As", "Al", "Al", "Ti", "Ti", "Ti", "Ti", "Ti", "Ti", "Ti", "Ti", "Al", "Al", "Al", "Al", "Al", "Al", "Al", "Al", "Al", "Al", "Al", "Al", "Al", "Al", "Al", "Al", "Al", "Al", "Ti", "Ti", "Ti", "Ti", "Ti", "Ti", "Ti", "Ti", "Al", "Al", "Al", "Al", "Al", "Al", "Al", "Al", "Al", "Al", "Al", "Al", "Al", "Al", "Al", "Al", "Ti", "Ti", "Ti", "Ti", "Ti", "Ti", "Ti", "Ti"], "cartesian_positions_angstrom": [[1.964, 11.788, -16.314], [5.894, 11.788, -16.314], [5.895, 3.848, -16.292], [1.964, 3.848, -16.292], [1.964, 7.938, -16.291], [5.894, 7.938, -16.291], [-0.0, 2.016, -16.284], [3.93, 2.016, -16.284], [-0.001, 9.768, -16.284], [3.93, 9.768, -16.284], [3.931, 5.893, -16.23], [0.0, 5.893, -16.23], [5.897, 1.852, -14.306], [1.967, 1.852, -14.306], [1.966, 9.934, -14.307], [5.897, 9.934, -14.307], [0.002, 3.991, -14.285], [3.933, 3.991, -14.285], [-0.0, 7.793, -14.287], [3.93, 7.793, -14.287], [3.931, 11.789, -14.288], [0.0, 11.789, -14.288], [1.968, 5.893, -14.128], [5.898, 5.893, -14.129], [1.964, 3.759, -12.635], [5.894, 3.759, -12.635], [1.967, 8.025, -12.637], [5.897, 8.025, -12.637], [1.966, 11.792, -12.553], [5.896, 11.792, -12.553], [-0.001, 3.91, -11.179], [3.93, 3.91, -11.179], [0.0, 7.878, -11.179], [3.93, 7.878, -11.179], [3.93, 11.789, -11.138], [0.0, 11.789, -11.138], [3.931, 5.893, -9.786], [0.0, 5.893, -9.786], [0.0, 1.97, -9.73], [3.93, 1.97, -9.73], [-0.0, 9.816, -9.73], [3.93, 9.816, -9.73], [5.896, 5.894, -8.32], [1.965, 5.894, -8.32], [5.895, 1.979, -8.294], [1.965, 1.979, -8.294], [1.964, 9.811, -8.293], [5.895, 9.811, -8.293], [5.895, -0.002, -6.966], [5.895, 3.94, -6.962], [5.895, 7.847, -6.962], [1.965, 11.79, -6.966], [1.965, 3.941, -6.962], [1.965, 7.847, -6.962], [0.0, 0.0, -5.61], [0.0, 3.931, -5.61], [0.0, 7.862, -5.61], [3.93, 11.792, -5.61], [3.93, 3.931, -5.61], [3.93, 7.862, -5.61], [0.0, 1.965, -4.171], [0.0, 5.896, -4.171], [0.0, 9.827, -4.171], [3.93, 1.965, -4.171], [3.93, 5.896, -4.171], [3.93, 9.827, -4.171], [5.896, 1.965, -2.731], [5.896, 5.896, -2.731], [5.896, 9.827, -2.731], [1.965, 1.965, -2.731], [1.965, 5.896, -2.731], [1.965, 9.827, -2.731], [5.896, 0.0, -1.39], [5.896, 3.931, -1.39], [5.896, 7.862, -1.39], [1.965, 11.792, -1.39], [1.965, 3.931, -1.39], [1.965, 7.862, -1.39], [0.0, 0.0, -0.048], [0.0, 3.931, -0.048], [0.0, 7.862, -0.048], [3.93, 11.792, -0.048], [3.93, 3.931, -0.048], [3.93, 7.862, -0.048], [0.0, 1.965, 1.39], [0.0, 5.896, 1.39], [0.0, 9.827, 1.39], [3.93, 1.965, 1.39], [3.93, 5.896, 1.39], [3.93, 9.827, 1.39], [5.896, 1.965, 2.83], [5.896, 5.896, 2.83], [5.896, 9.827, 2.83], [1.965, 1.965, 2.83], [1.965, 5.896, 2.83], [1.965, 9.827, 2.83], [5.896, 0.0, 4.172], [5.896, 3.931, 4.172], [5.896, 7.862, 4.172], [1.965, 11.792, 4.172], [1.965, 3.931, 4.172], [1.965, 7.862, 4.172], [0.0, 0.0, 5.513], [0.0, 3.931, 5.513], [0.0, 7.862, 5.513], [3.93, 11.792, 5.513], [3.93, 3.931, 5.513], [3.93, 7.862, 5.513], [-0.0, 1.964, 6.961], [-0.0, 5.896, 6.96], [-0.001, 9.827, 6.961], [3.93, 1.964, 6.961], [3.93, 5.896, 6.96], [3.929, 9.827, 6.961], [1.965, 5.897, 8.389], [5.895, 5.897, 8.389], [5.896, 1.957, 8.388], [1.965, 1.957, 8.388], [1.964, 9.837, 8.388], [5.894, 9.837, 8.388], [1.968, 3.93, 9.735], [5.898, 3.93, 9.735], [1.963, 7.862, 9.735], [5.893, 7.862, 9.735], [1.964, 11.792, 9.75], [5.894, 11.792, 9.75], [-0.003, 7.925, 11.046], [3.934, 3.867, 11.045], [0.004, 3.867, 11.045], [3.928, 7.925, 11.046], [3.93, 11.792, 11.076], [-0.001, 11.792, 11.076], [0.008, 5.894, 12.5], [3.939, 5.894, 12.5], [7.858, 1.964, 12.627], [3.928, 1.964, 12.627], [7.857, 9.825, 12.628], [3.927, 9.825, 12.628], [5.895, 5.893, 14.278], [1.964, 5.893, 14.278], [-0.0, 7.775, 14.373], [3.93, 7.774, 14.373], [-0.002, 4.011, 14.379], [3.929, 4.011, 14.379], [1.963, 1.882, 14.417], [5.893, 1.882, 14.417], [1.963, 9.903, 14.418], [5.894, 9.903, 14.418], [-0.002, 11.789, 14.448], [3.929, 11.789, 14.448], [5.895, 7.907, 16.357], [1.964, 3.878, 16.357], [1.965, 7.907, 16.357], [5.894, 3.878, 16.358], [0.0, 5.893, 16.356], [3.93, 5.893, 16.356], [1.964, 11.789, 16.396], [5.894, 11.789, 16.396], [3.929, 9.738, 16.409], [-0.001, 9.738, 16.409], [3.928, 2.048, 16.41], [-0.002, 2.048, 16.41], [5.896, 5.892, 18.375], [1.965, 5.892, 18.375], [-0.0, 11.788, 18.401], [3.93, 11.788, 18.401], [3.931, 7.739, 18.374], [0.001, 7.739, 18.374], [5.896, 1.848, 18.392], [1.965, 1.848, 18.392], [3.931, 4.043, 18.375], [0.0, 4.043, 18.375], [5.896, 9.934, 18.392], [1.966, 9.934, 18.392], [3.931, 5.892, 20.383], [0.001, 5.892, 20.383], [5.896, 11.788, 20.403], [1.966, 11.788, 20.403], [3.93, 2.028, 20.399], [0.0, 2.028, 20.399], [5.896, 7.926, 20.388], [1.966, 7.926, 20.388], [3.93, 9.758, 20.398], [0.0, 9.758, 20.398], [5.896, 3.86, 20.388], [1.965, 3.86, 20.388], [5.897, 5.892, 22.382], [1.967, 5.892, 22.382], [0.002, 11.788, 22.412], [3.932, 11.788, 22.412], [3.932, 7.748, 22.391], [0.002, 7.748, 22.391], [5.898, 1.839, 22.412], [1.967, 1.839, 22.412], [3.932, 4.035, 22.392], [0.002, 4.035, 22.392], [5.897, 9.942, 22.413], [1.967, 9.942, 22.413]]}, "structure_relaxed_in_r2scan": {"lattice_angstrom": [[7.861, 0.0, 0.0], [0.0, 11.792, 0.0], [1.964, -5.897, 40.678]], "species": ["Al", "Al", "Al", "Al", "Al", "Al", "Al", "Al", "Al", "Al", "Al", "Al", "Ti", "Ti", "Ti", "Ti", "Ti", "Ti", "Ti", "Ti", "Al", "Al", "Al", "Al", "P", "P", "P", "P", "P", "P", "Ga", "Ga", "Ga", "Ga", "Ga", "Ga", "As", "As", "As", "As", "As", "As", "Ga", "Ga", "Ga", "Ga", "Ga", "Ga", "P", "P", "P", "P", "P", "P", "Ga", "Ga", "Ga", "Ga", "Ga", "Ga", "As", "As", "As", "As", "As", "As", "Ga", "Ga", "Ga", "Ga", "Ga", "Ga", "P", "P", "P", "P", "P", "P", "Ga", "Ga", "Ga", "Ga", "Ga", "Ga", "As", "As", "As", "As", "As", "As", "Ga", "Ga", "Ga", "Ga", "Ga", "Ga", "P", "P", "P", "P", "P", "P", "Ga", "Ga", "Ga", "Ga", "Ga", "Ga", "As", "As", "As", "As", "As", "As", "Ga", "Ga", "Ga", "Ga", "Ga", "Ga", "P", "P", "P", "P", "P", "P", "Ga", "Ga", "Ga", "Ga", "Ga", "Ga", "As", "As", "As", "As", "As", "As", "Al", "Al", "Ti", "Ti", "Ti", "Ti", "Ti", "Ti", "Ti", "Ti", "Al", "Al", "Al", "Al", "Al", "Al", "Al", "Al", "Al", "Al", "Al", "Al", "Al", "Al", "Al", "Al", "Al", "Al", "Ti", "Ti", "Ti", "Ti", "Ti", "Ti", "Ti", "Ti", "Al", "Al", "Al", "Al", "Al", "Al", "Al", "Al", "Al", "Al", "Al", "Al", "Al", "Al", "Al", "Al", "Ti", "Ti", "Ti", "Ti", "Ti", "Ti", "Ti", "Ti"], "cartesian_positions_angstrom": [[1.965, 11.789, -16.302], [5.895, 11.789, -16.302], [5.896, 3.848, -16.268], [1.965, 3.848, -16.268], [1.965, 7.938, -16.268], [5.896, 7.938, -16.268], [-0.0, 2.0, -16.284], [3.93, 2.0, -16.284], [0.0, 9.787, -16.284], [3.93, 9.787, -16.284], [3.93, 5.893, -16.206], [0.0, 5.893, -16.206], [5.896, 1.838, -14.308], [1.965, 1.838, -14.308], [1.965, 9.949, -14.308], [5.896, 9.949, -14.308], [0.0, 3.995, -14.285], [3.931, 3.995, -14.285], [-0.0, 7.791, -14.286], [3.93, 7.791, -14.286], [3.93, 11.789, -14.319], [0.0, 11.789, -14.319], [1.965, 5.893, -14.089], [5.896, 5.893, -14.089], [1.965, 3.729, -12.628], [5.895, 3.729, -12.628], [1.965, 8.057, -12.628], [5.896, 8.057, -12.628], [1.965, 11.789, -12.526], [5.896, 11.789, -12.526], [0.0, 3.925, -11.206], [3.93, 3.925, -11.206], [0.0, 7.863, -11.205], [3.93, 7.863, -11.205], [3.931, 11.79, -11.135], [0.0, 11.79, -11.135], [3.93, 5.894, -9.776], [0.0, 5.894, -9.776], [0.0, 1.982, -9.728], [3.93, 1.982, -9.728], [-0.0, 9.806, -9.728], [3.93, 9.806, -9.728], [5.896, 5.895, -8.314], [1.965, 5.895, -8.314], [5.896, 1.988, -8.298], [1.965, 1.988, -8.298], [1.965, 9.801, -8.298], [5.896, 9.801, -8.298], [5.896, -0.001, -6.966], [5.896, 3.943, -6.948], [5.896, 7.847, -6.948], [1.965, 11.791, -6.966], [1.965, 3.943, -6.948], [1.965, 7.847, -6.948], [0.0, 0.0, -5.61], [0.0, 3.931, -5.61], [0.0, 7.862, -5.61], [3.93, 11.792, -5.61], [3.93, 3.931, -5.61], [3.93, 7.862, -5.61], [0.0, 1.965, -4.171], [0.0, 5.896, -4.171], [0.0, 9.827, -4.171], [3.93, 1.965, -4.171], [3.93, 5.896, -4.171], [3.93, 9.827, -4.171], [5.896, 1.965, -2.731], [5.896, 5.896, -2.731], [5.896, 9.827, -2.731], [1.965, 1.965, -2.731], [1.965, 5.896, -2.731], [1.965, 9.827, -2.731], [5.896, 0.0, -1.39], [5.896, 3.931, -1.39], [5.896, 7.862, -1.39], [1.965, 11.792, -1.39], [1.965, 3.931, -1.39], [1.965, 7.862, -1.39], [0.0, 0.0, -0.048], [0.0, 3.931, -0.048], [0.0, 7.862, -0.048], [3.93, 11.792, -0.048], [3.93, 3.931, -0.048], [3.93, 7.862, -0.048], [0.0, 1.965, 1.39], [0.0, 5.896, 1.39], [0.0, 9.827, 1.39], [3.93, 1.965, 1.39], [3.93, 5.896, 1.39], [3.93, 9.827, 1.39], [5.896, 1.965, 2.83], [5.896, 5.896, 2.83], [5.896, 9.827, 2.83], [1.965, 1.965, 2.83], [1.965, 5.896, 2.83], [1.965, 9.827, 2.83], [5.896, 0.0, 4.172], [5.896, 3.931, 4.172], [5.896, 7.862, 4.172], [1.965, 11.792, 4.172], [1.965, 3.931, 4.172], [1.965, 7.862, 4.172], [0.0, 0.0, 5.513], [0.0, 3.931, 5.513], [0.0, 7.862, 5.513], [3.93, 11.792, 5.513], [3.93, 3.931, 5.513], [3.93, 7.862, 5.513], [-0.0, 1.968, 6.954], [-0.001, 5.896, 6.956], [-0.001, 9.824, 6.955], [3.93, 1.968, 6.954], [3.93, 5.896, 6.956], [3.93, 9.824, 6.955], [1.965, 5.896, 8.397], [5.895, 5.896, 8.397], [5.895, 1.963, 8.394], [1.965, 1.963, 8.394], [1.964, 9.827, 8.395], [5.895, 9.827, 8.395], [1.964, 3.932, 9.746], [5.895, 3.932, 9.746], [1.963, 7.858, 9.747], [5.894, 7.858, 9.747], [1.964, 11.791, 9.735], [5.894, 11.791, 9.735], [-0.002, 7.933, 11.08], [3.93, 3.855, 11.078], [-0.001, 3.855, 11.078], [3.928, 7.933, 11.08], [3.929, 11.79, 11.074], [-0.001, 11.79, 11.074], [0.0, 5.893, 12.526], [3.93, 5.893, 12.526], [7.859, 1.936, 12.634], [3.929, 1.936, 12.634], [7.859, 9.852, 12.635], [3.929, 9.852, 12.635], [5.894, 5.894, 14.292], [1.964, 5.894, 14.292], [-0.002, 7.787, 14.376], [3.929, 7.787, 14.376], [-0.002, 4.001, 14.377], [3.929, 4.001, 14.377], [1.964, 1.875, 14.42], [5.894, 1.875, 14.42], [1.963, 9.912, 14.422], [5.894, 9.912, 14.422], [-0.002, 11.79, 14.455], [3.929, 11.79, 14.455], [5.894, 7.901, 16.351], [1.964, 3.886, 16.351], [1.964, 7.901, 16.351], [5.894, 3.886, 16.351], [-0.001, 5.894, 16.345], [3.929, 5.894, 16.345], [1.963, 11.789, 16.397], [5.894, 11.789, 16.397], [3.929, 9.746, 16.402], [-0.002, 9.746, 16.402], [3.929, 2.04, 16.402], [-0.002, 2.04, 16.402], [5.894, 5.893, 18.37], [1.964, 5.893, 18.37], [-0.002, 11.789, 18.396], [3.929, 11.789, 18.396], [3.929, 7.75, 18.355], [-0.001, 7.75, 18.355], [5.894, 1.858, 18.383], [1.964, 1.858, 18.383], [3.929, 4.036, 18.355], [-0.001, 4.036, 18.355], [5.894, 9.928, 18.383], [1.964, 9.928, 18.383], [3.929, 5.893, 20.378], [-0.001, 5.893, 20.378], [5.894, 11.789, 20.4], [1.964, 11.789, 20.4], [3.929, 2.019, 20.396], [-0.001, 2.019, 20.396], [5.894, 7.926, 20.382], [1.964, 7.926, 20.382], [3.929, 9.767, 20.396], [-0.001, 9.767, 20.396], [5.894, 3.86, 20.382], [1.964, 3.86, 20.382], [5.894, 5.893, 22.387], [1.964, 5.893, 22.387], [-0.001, 11.789, 22.414], [3.929, 11.789, 22.414], [3.929, 7.757, 22.394], [-0.001, 7.757, 22.394], [5.894, 1.847, 22.416], [1.964, 1.847, 22.416], [3.929, 4.029, 22.394], [-0.001, 4.029, 22.394], [5.894, 9.938, 22.415], [1.964, 9.938, 22.415]]}}, {"contact_face": "(010)", "contact_strains_percent": [0.4, -1.5], "area_angstrom2": 77.2, "formula": "Al49As27Ga45P26Ti31", "electron_barrier_eV": 0.79, "hole_barrier_eV": 1.02, "interface_energy_J_per_m2": 0.97, "rough_electron_barriers_at_the_semiconductors_upper_and_lower_faces_from_the_field_in_its_middle_eV": [0.57, 1.0], "k_mesh": [4, 4, 1], "largest_force_eV_per_angstrom": 0.029, "relaxation_settled": true, "thickest_mixed_layer_angstrom": 1.3, "contact_atoms": 80, "contact_atoms_over_3.6_angstrom_from_the_semiconductors": 53, "structure_from_the_learned_potential": {"lattice_angstrom": [[-7.861, 3.931, 0.0], [-3.93, -7.861, 0.0], [2.003, -2.51, 43.522]], "species": ["Ti", "Ti", "Ti", "Al", "Al", "Al", "Ti", "Ti", "Al", "Al", "P", "Al", "Al", "Al", "Al", "Ti", "Ti", "Ti", "Ti", "Ti", "P", "As", "P", "As", "P", "P", "Ga", "Ga", "Ga", "Ga", "Ga", "As", "As", "As", "As", "As", "Ga", "Ga", "Ga", "Ga", "Ga", "P", "P", "P", "P", "P", "Ga", "Ga", "Ga", "Ga", "Ga", "As", "As", "As", "As", "As", "Ga", "Ga", "Ga", "Ga", "Ga", "P", "P", "P", "P", "P", "Ga", "Ga", "Ga", "Ga", "Ga", "As", "As", "As", "As", "As", "Ga", "Ga", "Ga", "Ga", "Ga", "P", "P", "P", "P", "P", "Ga", "Ga", "Ga", "Ga", "Ga", "As", "As", "As", "As", "As", "Ga", "Ga", "Ga", "Ga", "Ga", "P", "P", "P", "P", "P", "Ga", "Ga", "Ga", "Ga", "Ga", "Ti", "As", "As", "As", "As", "As", "P", "Ti", "Ti", "Ti", "Ti", "Al", "Ti", "Al", "Al", "Al", "Al", "Al", "Al", "Al", "Al", "Al", "Ti", "Ti", "Ti", "Ti", "Ti", "Al", "Al", "Al", "Al", "Al", "Al", "Al", "Al", "Al", "Al", "Ti", "Ti", "Ti", "Ti", "Ti", "Al", "Al", "Al", "Al", "Al", "Al", "Al", "Al", "Al", "Al", "Ti", "Ti", "Ti", "Ti", "Ti", "Al", "Al", "Al", "Al", "Al", "Al", "Al", "Al", "Al", "Al"], "cartesian_positions_angstrom": [[-3.573, 1.352, -16.795], [-1.142, -1.774, -16.761], [-4.363, -4.068, -16.746], [-4.669, -6.784, -16.643], [-4.008, -1.403, -16.592], [-6.298, 1.788, -16.571], [-9.839, -3.325, -16.615], [-6.729, -0.989, -16.587], [-9.495, -0.558, -16.469], [-7.081, -3.78, -16.378], [-2.308, -0.193, -15.328], [-7.899, 0.801, -14.674], [-8.691, -5.093, -14.66], [-3.352, -5.453, -14.65], [-5.261, -2.936, -14.432], [-2.579, -2.433, -14.397], [-6.02, -5.79, -14.361], [-7.647, 3.627, -14.355], [-8.673, -2.345, -14.124], [-4.415, -0.035, -14.034], [-6.624, -1.068, -13.943], [-6.227, 1.49, -12.814], [-9.783, -0.25, -12.77], [-1.887, -0.226, -12.758], [-5.848, -4.28, -12.491], [-9.853, -3.95, -12.445], [-4.098, -0.068, -11.354], [-3.857, -3.987, -11.249], [-7.99, 0.145, -11.232], [-7.772, -3.964, -11.122], [-3.979, -7.827, -11.037], [-3.907, -1.987, -9.809], [-7.802, -1.899, -9.823], [-3.932, 1.876, -9.778], [-3.922, -5.852, -9.694], [-7.909, 1.979, -9.654], [-5.861, -1.977, -8.341], [-9.771, -1.966, -8.324], [-5.924, -5.891, -8.297], [-5.869, 1.948, -8.301], [-2.021, -1.954, -8.266], [-9.812, -3.933, -6.972], [-1.966, -3.941, -6.957], [-5.904, -3.923, -6.965], [-5.889, -0.02, -6.967], [-1.976, 0.011, -6.945], [-7.861, -3.931, -5.61], [-7.861, 0.0, -5.61], [-3.93, -3.931, -5.61], [-3.93, 0.0, -5.61], [0.0, 0.0, -5.61], [-7.861, -1.965, -4.171], [-7.861, 1.965, -4.171], [-3.93, -1.965, -4.171], [-3.93, 1.965, -4.171], [-3.93, -5.896, -4.171], [-9.826, -1.965, -2.731], [-1.965, -1.965, -2.731], [-5.896, -1.965, -2.731], [-5.896, 1.965, -2.731], [-5.896, -5.896, -2.731], [-9.826, -3.931, -1.39], [-1.965, -3.931, -1.39], [-5.896, -3.931, -1.39], [-5.896, 0.0, -1.39], [-1.965, 0.0, -1.39], [-7.861, -3.931, -0.048], [-7.861, 0.0, -0.048], [-3.93, -3.931, -0.048], [-3.93, 0.0, -0.048], [0.0, 0.0, -0.048], [-7.861, -1.965, 1.39], [-7.861, 1.965, 1.39], [-3.93, -1.965, 1.39], [-3.93, 1.965, 1.39], [-3.93, -5.896, 1.39], [-9.826, -1.965, 2.83], [-1.965, -1.965, 2.83], [-5.896, -1.965, 2.83], [-5.896, 1.965, 2.83], [-5.896, -5.896, 2.83], [-9.826, -3.931, 4.172], [-1.965, -3.931, 4.172], [-5.896, -3.931, 4.172], [-5.896, 0.0, 4.172], [-1.965, 0.0, 4.172], [-7.861, -3.931, 5.513], [-7.861, 0.0, 5.513], [-3.93, -3.931, 5.513], [-3.93, 0.0, 5.513], [0.0, 0.0, 5.513], [-7.858, -1.96, 6.97], [-7.841, 1.958, 6.961], [-3.943, -1.976, 6.973], [-3.926, 1.967, 6.949], [-3.946, -5.888, 6.97], [-1.955, -1.977, 8.361], [-9.831, -1.954, 8.379], [-5.868, 2.016, 8.384], [-5.92, -5.923, 8.396], [-5.907, -1.979, 8.42], [-1.921, -0.048, 9.713], [-5.762, 0.043, 9.751], [-9.85, -3.883, 9.742], [-1.972, -3.926, 9.745], [-6.062, -3.975, 9.8], [-7.7, 0.123, 10.972], [-4.095, -4.023, 10.986], [-3.803, -0.201, 11.093], [-3.926, -7.85, 11.113], [-8.021, -3.761, 11.216], [-9.815, 0.027, 12.539], [-7.905, 1.96, 12.608], [-3.856, -2.16, 12.602], [-3.852, -5.857, 12.603], [-7.906, -1.715, 12.62], [-2.847, 0.597, 13.235], [-8.918, -4.361, 13.371], [-1.732, -1.388, 14.446], [-10.037, -2.458, 14.455], [-4.583, -3.519, 14.67], [-7.194, -0.305, 14.662], [-6.7, 2.492, 14.876], [-7.855, -5.827, 14.875], [-5.047, -6.304, 14.909], [-4.42, -0.731, 14.923], [-7.359, -3.091, 14.932], [-9.817, 0.048, 15.151], [-5.884, -1.908, 16.764], [-8.254, 1.284, 16.769], [-3.513, -5.102, 16.781], [-2.732, 0.405, 16.787], [-9.041, -4.222, 16.8], [-11.781, -3.878, 16.914], [-5.526, 0.866, 16.921], [-6.244, -4.681, 16.926], [-3.186, -2.301, 16.956], [-8.58, -1.516, 16.962], [-5.09, -6.245, 18.844], [-7.443, -3.09, 18.858], [-1.951, -3.872, 18.854], [-4.322, -0.724, 18.855], [-6.676, 2.43, 18.845], [-10.2, -2.694, 18.852], [-4.703, -3.491, 18.86], [-7.061, -0.326, 18.859], [-1.566, -1.122, 18.848], [-7.848, -5.841, 18.834], [-11.777, -3.873, 20.749], [-6.271, -4.668, 20.743], [-8.633, -1.518, 20.753], [-3.125, -2.302, 20.75], [-5.493, 0.845, 20.743], [-3.524, -5.053, 20.94], [-5.879, -1.913, 20.942], [-8.24, 1.238, 20.939], [-2.74, 0.45, 20.934], [-9.022, -4.268, 20.935], [-5.101, -6.225, 22.819], [-7.449, -3.097, 22.822], [-9.817, 0.057, 22.815], [-4.307, -0.73, 22.818], [-6.658, 2.418, 22.81], [-10.209, -2.69, 23.009], [-4.706, -3.49, 23.022], [-7.055, -0.347, 23.005], [-1.56, -1.11, 23.005], [-7.837, -5.837, 23.016], [-3.553, -5.052, 24.921], [-5.875, -1.938, 24.901], [-8.228, 1.236, 24.844], [-2.734, 0.468, 24.909], [-9.004, -4.25, 24.902], [-8.627, -1.514, 24.892], [-3.14, -2.314, 24.908], [-5.462, 0.845, 24.903], [-11.781, -3.863, 24.891], [-6.282, -4.667, 24.969]]}, "structure_relaxed_in_r2scan": {"lattice_angstrom": [[-7.861, 3.931, 0.0], [-3.93, -7.861, 0.0], [1.995, -2.486, 43.554]], "species": ["Ti", "Ti", "Ti", "Al", "Al", "Al", "Ti", "Ti", "Al", "Al", "P", "Al", "Al", "Al", "Al", "Ti", "Ti", "Ti", "Ti", "Ti", "P", "As", "P", "As", "P", "P", "Ga", "Ga", "Ga", "Ga", "Ga", "As", "As", "As", "As", "As", "Ga", "Ga", "Ga", "Ga", "Ga", "P", "P", "P", "P", "P", "Ga", "Ga", "Ga", "Ga", "Ga", "As", "As", "As", "As", "As", "Ga", "Ga", "Ga", "Ga", "Ga", "P", "P", "P", "P", "P", "Ga", "Ga", "Ga", "Ga", "Ga", "As", "As", "As", "As", "As", "Ga", "Ga", "Ga", "Ga", "Ga", "P", "P", "P", "P", "P", "Ga", "Ga", "Ga", "Ga", "Ga", "As", "As", "As", "As", "As", "Ga", "Ga", "Ga", "Ga", "Ga", "P", "P", "P", "P", "P", "Ga", "Ga", "Ga", "Ga", "Ga", "Ti", "As", "As", "As", "As", "As", "P", "Ti", "Ti", "Ti", "Ti", "Al", "Ti", "Al", "Al", "Al", "Al", "Al", "Al", "Al", "Al", "Al", "Ti", "Ti", "Ti", "Ti", "Ti", "Al", "Al", "Al", "Al", "Al", "Al", "Al", "Al", "Al", "Al", "Ti", "Ti", "Ti", "Ti", "Ti", "Al", "Al", "Al", "Al", "Al", "Al", "Al", "Al", "Al", "Al", "Ti", "Ti", "Ti", "Ti", "Ti", "Al", "Al", "Al", "Al", "Al", "Al", "Al", "Al", "Al", "Al"], "cartesian_positions_angstrom": [[-3.585, 1.319, -16.813], [-1.137, -1.805, -16.786], [-4.362, -4.106, -16.733], [-4.678, -6.815, -16.646], [-3.985, -1.441, -16.607], [-6.296, 1.768, -16.61], [-9.853, -3.344, -16.64], [-6.702, -0.998, -16.615], [-9.49, -0.579, -16.472], [-7.084, -3.817, -16.397], [-2.309, -0.214, -15.317], [-7.886, 0.779, -14.715], [-8.691, -5.114, -14.691], [-3.334, -5.504, -14.638], [-5.271, -2.907, -14.455], [-2.569, -2.466, -14.332], [-6.028, -5.76, -14.354], [-7.671, 3.579, -14.378], [-8.679, -2.438, -14.091], [-4.416, -0.036, -14.007], [-6.652, -1.08, -13.951], [-6.251, 1.529, -12.808], [-9.8, -0.315, -12.728], [-1.903, -0.15, -12.743], [-5.875, -4.219, -12.489], [-9.861, -3.967, -12.426], [-4.118, -0.098, -11.341], [-3.881, -3.982, -11.252], [-7.981, 0.168, -11.246], [-7.772, -3.929, -11.116], [-3.998, -7.804, -11.03], [-3.906, -1.995, -9.787], [-7.81, -1.876, -9.804], [-3.934, 1.886, -9.783], [-3.926, -5.837, -9.668], [-7.912, 1.997, -9.644], [-5.867, -1.97, -8.33], [-9.772, -1.951, -8.308], [-5.931, -5.889, -8.287], [-5.869, 1.956, -8.296], [-2.018, -1.948, -8.251], [-9.811, -3.927, -6.964], [-1.964, -3.931, -6.941], [-5.906, -3.918, -6.954], [-5.888, -0.012, -6.957], [-1.976, 0.017, -6.933], [-7.861, -3.931, -5.61], [-7.861, 0.0, -5.61], [-3.93, -3.931, -5.61], [-3.93, 0.0, -5.61], [0.0, 0.0, -5.61], [-7.861, -1.965, -4.171], [-7.861, 1.965, -4.171], [-3.93, -1.965, -4.171], [-3.93, 1.965, -4.171], [-3.93, -5.896, -4.171], [-9.826, -1.965, -2.731], [-1.965, -1.965, -2.731], [-5.896, -1.965, -2.731], [-5.896, 1.965, -2.731], [-5.896, -5.896, -2.731], [-9.826, -3.931, -1.39], [-1.965, -3.931, -1.39], [-5.896, -3.931, -1.39], [-5.896, 0.0, -1.39], [-1.965, 0.0, -1.39], [-7.861, -3.931, -0.048], [-7.861, 0.0, -0.048], [-3.93, -3.931, -0.048], [-3.93, 0.0, -0.048], [0.0, 0.0, -0.048], [-7.861, -1.965, 1.39], [-7.861, 1.965, 1.39], [-3.93, -1.965, 1.39], [-3.93, 1.965, 1.39], [-3.93, -5.896, 1.39], [-9.826, -1.965, 2.83], [-1.965, -1.965, 2.83], [-5.896, -1.965, 2.83], [-5.896, 1.965, 2.83], [-5.896, -5.896, 2.83], [-9.826, -3.931, 4.172], [-1.965, -3.931, 4.172], [-5.896, -3.931, 4.172], [-5.896, 0.0, 4.172], [-1.965, 0.0, 4.172], [-7.861, -3.931, 5.513], [-7.861, 0.0, 5.513], [-3.93, -3.931, 5.513], [-3.93, 0.0, 5.513], [0.0, 0.0, 5.513], [-7.858, -1.965, 6.953], [-7.836, 1.962, 6.948], [-3.948, -1.969, 6.956], [-3.927, 1.967, 6.946], [-3.955, -5.891, 6.957], [-1.957, -1.96, 8.344], [-9.835, -1.973, 8.362], [-5.868, 2.011, 8.397], [-5.922, -5.923, 8.412], [-5.909, -1.982, 8.417], [-1.921, -0.05, 9.722], [-5.791, 0.032, 9.743], [-9.868, -3.886, 9.745], [-1.976, -3.925, 9.658], [-6.041, -3.964, 9.796], [-7.76, 0.132, 10.935], [-4.043, -4.031, 10.949], [-3.822, -0.196, 11.102], [-3.934, -7.854, 11.163], [-8.023, -3.752, 11.217], [-9.819, 0.031, 12.549], [-7.885, 1.937, 12.634], [-3.842, -2.154, 12.599], [-3.858, -5.841, 12.623], [-7.924, -1.713, 12.612], [-2.869, 0.63, 13.232], [-8.899, -4.402, 13.366], [-1.712, -1.367, 14.465], [-10.044, -2.47, 14.47], [-4.527, -3.508, 14.639], [-7.25, -0.31, 14.625], [-6.687, 2.491, 14.884], [-7.85, -5.832, 14.917], [-5.051, -6.304, 14.904], [-4.402, -0.715, 14.928], [-7.376, -3.111, 14.931], [-9.817, 0.051, 15.159], [-5.884, -1.908, 16.744], [-8.247, 1.278, 16.754], [-3.516, -5.099, 16.767], [-2.731, 0.407, 16.8], [-9.036, -4.227, 16.812], [-11.776, -3.88, 16.942], [-5.519, 0.859, 16.943], [-6.249, -4.672, 16.942], [-3.182, -2.3, 16.961], [-8.585, -1.52, 16.97], [-5.09, -6.25, 18.852], [-7.442, -3.09, 18.872], [-1.951, -3.872, 18.857], [-4.322, -0.728, 18.865], [-6.678, 2.428, 18.855], [-10.196, -2.694, 18.858], [-4.704, -3.49, 18.864], [-7.063, -0.327, 18.862], [-1.572, -1.128, 18.852], [-7.847, -5.841, 18.854], [-11.782, -3.873, 20.749], [-6.266, -4.673, 20.758], [-8.636, -1.511, 20.761], [-3.129, -2.305, 20.754], [-5.497, 0.847, 20.745], [-3.522, -5.057, 20.955], [-5.879, -1.912, 20.949], [-8.245, 1.241, 20.948], [-2.743, 0.448, 20.952], [-9.026, -4.267, 20.956], [-5.102, -6.238, 22.832], [-7.453, -3.093, 22.836], [-9.816, 0.056, 22.826], [-4.312, -0.734, 22.824], [-6.666, 2.421, 22.819], [-10.209, -2.69, 23.032], [-4.712, -3.502, 23.036], [-7.054, -0.343, 23.007], [-1.566, -1.115, 23.021], [-7.839, -5.836, 23.037], [-3.561, -5.067, 24.955], [-5.879, -1.936, 24.903], [-8.232, 1.23, 24.862], [-2.735, 0.463, 24.927], [-9.004, -4.246, 24.929], [-8.622, -1.516, 24.909], [-3.148, -2.321, 24.916], [-5.474, 0.843, 24.9], [-11.79, -3.862, 24.914], [-6.284, -4.67, 24.991]]}}], "notes_on_the_results": {"notes": ["in cells 1, 2 and 3 the two interfaces together are rich in the semiconductor's anions, as the search could choose among a face's endings and add atoms; a real contact with fewer to draw on could have another barrier", "the search could add or remove atoms at the chemical potentials given, as if from a reservoir, and the interface energy includes what that gained; had the two crystals been their only source, with pure elements left over or the alloy's proportions shifted, the same cells would give 1.44 J/m², or less if those elements reacted in turn", "along (001) this ordered alloy is a stack of pure planes, and the search tried only three of each face's four endings, so which parent compound's layer meets the contact, and a surplus of up to a plane, may come from that limit or from only a slight preference"]}, "run_times": ["structure search with the learned potential PET-MAD, 3 runs (133 to 198 atoms): 552 to 1,097 s each on 16 vCPUs (AMD EPYC, Intel Xeon).", "r²SCAN relaxation in our DFT code, 3 runs (133 to 198 atoms): 156 to 395 s each on 16 vCPUs (AMD EPYC, Intel Xeon).", "r²SCAN single point in our DFT code (133 atoms): 766 s on 16 vCPUs (AMD EPYC).", "r²SCAN single point in our DFT code, 2 runs (178 to 198 atoms): 75 to 165 s each on 60 vCPUs (AMD EPYC)."]}